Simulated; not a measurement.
{"material": "amorphous Ge₄₀Te₄₂Se₁₈", "nominal_atomic_percent": {"Ge": 40.0, "Se": 18.0, "Te": 42.0}, "how_its_cells_were_made": "A learned potential (a NEP) cooled 6 melts of about 100 atoms (starting temperature 1200 K) at 0.7 to 2.1 K/ps, under 0.3 GPa, and another, PET-MAD, annealed them. VASP, in r²SCAN+rVV10 without spin, then relaxed each glass's atoms and volume at 0 K. The melts were cooled under a load, which was chosen to bring six trial glasses near their measured densities. So fast a quench leaves more disorder than a real glass has, and the composition may really crystallise or unmix.", "cell": "Number 1 of 6. One cell's values scatter about the glass's.", "atoms_in_the_cell": {"Ge": 40, "Se": 18, "Te": 42}, "structure": {"method": "A learned potential's quench, last relaxed in r²SCAN+rVV10 by our DFT code.", "cubic_cell_side_angstrom": 14.579, "positions_angstrom": {"Ge": [[5.08, 10.92, 4.35], [7.18, 9.49, 11.19], [11.16, 10.83, 7.67], [11.01, 8.03, 5.0], [3.84, 10.12, 9.65], [12.98, 2.81, 10.59], [10.0, 8.66, 13.97], [8.25, 6.12, 6.65], [11.25, 1.29, 0.5], [0.27, 2.35, 2.47], [12.47, 10.79, 4.84], [2.78, 3.41, 9.34], [14.4, 10.95, 0.98], [4.71, 5.77, 4.84], [8.84, 14.02, 7.12], [6.29, 7.14, 0.18], [0.01, 9.44, 8.92], [7.61, 0.62, 0.31], [3.9, 0.13, 9.57], [0.73, 11.03, 7.12], [6.06, 2.93, 8.3], [3.73, 0.13, 1.97], [12.68, 7.53, 1.96], [9.51, 2.79, 7.27], [7.98, 10.24, 6.2], [3.17, 7.12, 1.58], [14.37, 5.8, 9.53], [6.01, 10.34, 13.39], [11.12, 3.32, 3.55], [5.37, 3.66, 0.99], [1.56, 11.17, 2.93], [8.34, 1.58, 2.49], [14.52, 14.01, 4.77], [13.73, 0.23, 12.09], [6.71, 8.9, 4.51], [11.33, 7.67, 9.81], [7.83, 11.4, 9.62], [5.41, 5.41, 11.44], [2.18, 3.91, 2.67], [2.91, 1.53, 6.48]], "Se": [[1.66, 1.33, 8.91], [6.53, 11.52, 7.61], [9.92, 12.53, 9.11], [5.07, 0.57, 7.42], [11.45, 9.44, 2.86], [0.02, 2.47, 12.3], [8.94, 3.87, 2.38], [5.54, 6.33, 2.33], [1.7, 9.22, 10.56], [10.49, 0.51, 2.64], [10.76, 0.95, 6.47], [5.06, 7.88, 6.0], [13.77, 3.73, 8.54], [12.18, 0.61, 10.3], [3.38, 3.96, 7.1], [11.26, 4.28, 11.37], [14.0, 7.39, 7.78], [14.22, 1.81, 4.73]], "Te": [[0.59, 9.58, 4.91], [5.2, 1.17, 14.16], [12.73, 3.43, 1.22], [5.78, 7.91, 9.54], [8.65, 7.04, 4.08], [1.23, 0.61, 0.91], [1.79, 11.89, 13.82], [12.52, 5.9, 4.03], [4.65, 2.54, 10.94], [8.4, 1.88, 9.45], [9.66, 12.01, 5.22], [4.33, 8.17, 13.37], [0.27, 8.21, 0.68], [7.4, 3.5, 5.83], [6.25, 12.96, 3.03], [11.01, 6.43, 0.24], [2.43, 13.27, 4.36], [9.15, 7.75, 11.67], [9.33, 8.74, 7.9], [2.84, 4.51, 0.19], [3.13, 11.74, 7.61], [9.41, 12.15, 12.6], [2.19, 5.69, 10.47], [13.02, 12.79, 3.09], [3.85, 10.18, 2.1], [12.92, 6.16, 11.8], [7.06, 0.66, 4.6], [6.68, 13.42, 10.89], [4.41, 11.96, 11.79], [12.44, 10.1, 10.26], [0.56, 12.71, 11.48], [7.32, 5.4, 9.57], [7.11, 4.96, 13.59], [2.08, 6.13, 4.07], [12.69, 13.91, 14.25], [7.93, 9.05, 0.94], [4.1, 2.36, 3.56], [13.7, 13.12, 7.13], [11.45, 10.81, 13.97], [8.04, 12.62, 0.44], [10.74, 5.08, 7.17], [9.38, 1.79, 13.35]]}}, "density": {"method": "The volume that VASP's r²SCAN+rVV10 gave after the learned potential's quench.", "known_error": "It was about 4% under the measured density in 32 chalcogenide glasses and films.", "g_per_cm3": 5.19}, "thermal_conductivity": {"method": "Calculated by the harmonic theory of Allen and Feldman, in r²SCAN+rVV10 without spin, by our plane-wave PAW DFT code. That relaxed the cell's atoms again at its volume, to 0.003 eV/Å, and found its force constants by perturbation theory, at 300 eV and Γ. They were interpolated to 4×4×4 wavevectors, with the long-ranged forces of the Born charges. A mode's diffusivity sums its couplings to the others by the heat flux, and we gave that sum's delta function a Gaussian's standard deviation of 0.33 meV, which is four spacings of the lower half of the modes. The modes have Bose–Einstein statistics, and the structure is frozen at every temperature. Anharmonicity, the long free paths of sound waves, any electrons' heat and a film's interfaces are left out.", "known_error": "It usually reads low, and it failed its check on changes. For about 35 chalcogenide glasses and films at room temperature, it gave a median of about 0.75 of the measured value, and 0.6 to 1.15 for eight in ten. Most bulk selenides read about 0.7, as did Ge₂Sb₂Te₅, the best-measured film, while one laboratory's films and two Te-rich glasses mostly read high. It followed the changes among bulk Ge–Ga–Se glasses, but among like tellurides it did worse than assuming none. Other temperatures are unchecked, and many such glasses soften or crystallise below 600 K.", "at_300_k_w_per_m_k": 0.157, "along_x_y_and_z_at_300_k_w_per_m_k": [0.157, 0.176, 0.138], "by_temperature_w_per_m_k": {"100 K": 0.145, "150 K": 0.152, "200 K": 0.155, "250 K": 0.156, "300 K": 0.157, "400 K": 0.158, "500 K": 0.158, "600 K": 0.158}}, "dielectric_response": {"method": "Perturbation theory in r²SCAN+rVV10 by our DFT code, on one shifted k-point, with the ions' part from the harmonic modes at Γ. One soft mode can dominate that part in a cell.", "known_error": "These weren't checked against measurements, and defect levels in a quenched cell's gap can inflate them. In 99 chalcogenide cells the electronic constant was a median 6% above that of a method in VASP, and the static one 9%. In this cell, the program warned that the k-points may be too few for this response.", "electronic_dielectric_constant": 15.3, "static_dielectric_constant": 31.7, "mean_born_charges_e": {"Ge": 2.35, "Se": -1.95, "Te": -1.4}}, "notes_on_the_results": {"remarks": ["1 of the 6 melts showed Bragg peaks at first, and ended amorphous only when cooled again, faster."]}, "run_times": ["r²SCAN+rVV10 relaxation, perturbation theory with a field and Allen–Feldman sums in our DFT code (100 atoms): 1,177 s on 16 vCPUs (AMD EPYC)."]}